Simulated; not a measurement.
{"formula": "CaMg2Se3", "space_group": "Immm", "property": "effective masses", "method": {"name": "r²SCAN without spin–orbit coupling or phonons, as the bare bands' conductivity masses, averaged over each edge's carriers at 300 K", "program": "The DFT code and BoltzTraP2 26.3.1", "known_error": "In our tests against HSE06 with spin–orbit coupling, r²SCAN's mean masses were 8% off for the electrons of 12 semiconductors and 13% off for the holes of nine, which were mostly too light."}, "notes": ["A carrier's mass is the harmonic mean over directions.", "The distance to the next band is the least at one k-point, among the states within 0.1 eV of the edge.", "Coordinates of k are in the reciprocal axes of the conventional cell.", "The remaining notes are on the crystal's structure and ground state.", "The gap in r²SCAN is typically 20 to 30% too narrow, by our tests."], "caution": "Some of these results are doubtful; see the notes after them.", "values": {"electron_mass_mₑ": 0.48, "electron_masses_by_direction_mₑ": {"along a": 0.4, "along b": 0.52, "along c": 0.53}, "electron_density_of_states_mass_mₑ": 0.82, "effective_density_of_conduction_states_at_300_K_per_cm3": 1.9e+19, "conduction_bottom_at": "zone-boundary point k = (0.5, 0, 0.5)", "distance_to_the_next_conduction_band_eV": 0.29, "hole_mass_mₑ": 0.76, "hole_masses_by_direction_mₑ": {"along b": 0.52, "along a": 0.98, "along c": 1.0}, "hole_density_of_states_mass_mₑ": 0.77, "effective_density_of_valence_states_at_300_K_per_cm3": 1.7e+19, "valence_top_at": "Γ", "distance_to_the_next_valence_band_eV": 0.02}, "structure": {"cell": {"a": 3.962, "b": 5.699, "c": 11.921}, "sites": [["Ca", "2a", 0, 0, 0], ["Mg", "4i", 0, 0, 0.333], ["Se", "2d", 0.5, 0, 0.5], ["Se", "4j", 0.5, 0, 0.1786]], "relaxed_in": "r²SCAN", "starting_structure": "a calculated one from the Alexandria database"}, "ground_state": {"method": "r²SCAN", "program": "dft", "energy_above_hull_meV_per_atom": 38, "magnetic_order": "none"}, "notes_on_the_results": {"notes": ["HSE06 puts the conduction bottom at Γ, so the electrons' masses may differ from these."]}, "run_times": {"this_property": ["r²SCAN single point with band energies, 4 runs (6 atoms, 64 k-points): from 11 s (bands at 100 k-points) to 24 s (bands at 277 k-points) on 4 vCPUs (AMD EPYC), summing to 67 s.", "r²SCAN single point with band energies, 2 runs (6 atoms, 64 k-points, bands at 320 k-points): 6 to 8 s each on 16 vCPUs (AMD EPYC).", "BoltzTraP2, band interpolation and Boltzmann transport (6 atoms, 5 bands, 674 irreducible k-points): 33 s on 4 vCPUs (AMD EPYC).", "Together these used 10 vCPU-minutes."]}}